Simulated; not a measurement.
{"formula": "RbTlMgCl6", "space_group": "P312", "property": "electric field gradients and quadrupole couplings", "method": {"name": "r²SCAN+rVV10", "program": "dft", "known_error": "In our tests on 74 crystals, 83 quadrupole couplings of various elements lay typically 10% from the measured ones, and within 25% four times in five, though small ones can be far off."}, "notes": ["The gradients are for atoms at rest. Vzz is the tensor's principal value of largest size. A coupling is the size of eQVzz/h, for the isotope's tabulated quadrupole moment Q (Stone, IAEA, INDC(NDS)-0833, 2021).", "Spin–orbit coupling is left out, which can move the gradients at and beside Tl. In our tests it moved some heavy elements' by next to nothing, and Bi's in Bi₂Se₃ by over half.", "We haven't compared a gradient at Tl with measurement, so the known error doesn't cover it.", "The remaining notes are on the crystal's structure and ground state.", "The gap of a halide in r²SCAN+rVV10 is typically 25 to 35% too narrow, by our tests."], "values": {"sites": {"Rb": {"Vzz_1e21_V_per_m2": -2.58, "asymmetry": 0.0, "isotope": "87Rb", "quadrupole_coupling_size_MHz": 8.32, "highest_NQR_line_MHz": 4.16}, "Tl": {"Vzz_1e21_V_per_m2": 1.19, "asymmetry": 0.0}, "Mg": {"Vzz_1e21_V_per_m2": -0.062, "asymmetry": 0.0, "isotope": "25Mg", "quadrupole_coupling_size_MHz": 0.298, "highest_NQR_line_MHz": 0.089}, "Cl": {"Vzz_1e21_V_per_m2": 11.3, "asymmetry": 0.68, "Vzz_axis": "towards a neighbouring Tl", "isotope": "35Cl", "quadrupole_coupling_size_MHz": 22.4, "highest_NQR_line_MHz": 12.0}}}, "structure": {"cell": {"a": 6.605, "c": 7.167}, "sites": [["Rb", "1a", 0, 0, 0], ["Tl", "1d", "1/3", "2/3", 0.5], ["Mg", "1f", "2/3", "1/3", 0.5], ["Cl", "6l", 0.3764, 0.0113, 0.2952]], "relaxed_in": "r²SCAN+rVV10", "starting_structure": "a calculated one from the Alexandria database"}, "ground_state": {"method": "r²SCAN+rVV10", "program": "dft", "energy_above_hull_meV_per_atom": 16, "magnetic_order": "none"}, "notes_on_the_results": {"notes": ["By Löwdin's projections, Cl's p orbital along the axis of Vzz holds 1.71 electrons, and the two across it 1.93 each on average. These counts move charge from anions to cations, so they compare only between sites with like neighbours, and to about 0.03 electron. In our tests such counts followed large changes of a gradient, but not always those of about 10%."]}, "run_times": {"this_property": ["r²SCAN+rVV10 single point with electric field gradients (9 atoms, 150 k-points): 18 s on 4 vCPUs (Intel Xeon).", "r²SCAN+rVV10 single point (9 atoms, 150 k-points): 19 s on 4 vCPUs (Intel Xeon).", "Together these used 2.5 vCPU-minutes."]}}